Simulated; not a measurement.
{"material": "amorphous Ge₂₈Ga₁₉Se₅₃", "nominal_atomic_percent": {"Ga": 19.0, "Ge": 28.0, "Se": 53.0}, "how_its_cells_were_made": "A learned potential (a NEP) cooled 6 melts of about 100 atoms (starting temperature 1200 K) at 0.7 K/ps, under 0.3 GPa, and another, PET-MAD, annealed them. VASP, in r²SCAN+rVV10 without spin, then relaxed each glass's atoms and volume at 0 K. The melts were cooled under a load, which was chosen to bring six trial glasses near their measured densities. So fast a quench leaves more disorder than a real glass has, and the composition may really crystallise or unmix.", "cell": "Number 2 of 6. One cell's values scatter about the glass's.", "atoms_in_the_cell": {"Ga": 20, "Ge": 29, "Se": 55}, "structure": {"method": "A learned potential's quench, last relaxed in r²SCAN+rVV10 by our DFT code.", "cubic_cell_side_angstrom": 14.018, "positions_angstrom": {"Ga": [[8.51, 2.49, 3.03], [1.51, 9.11, 9.71], [4.94, 6.04, 11.64], [0.46, 13.55, 8.83], [5.55, 2.75, 4.3], [12.96, 4.35, 12.84], [5.25, 9.6, 8.59], [10.48, 4.12, 8.33], [1.52, 2.76, 1.38], [9.98, 12.24, 12.79], [10.86, 0.09, 7.82], [11.22, 1.64, 11.19], [1.17, 5.45, 3.75], [2.82, 1.59, 7.69], [11.95, 2.2, 1.06], [13.58, 2.64, 7.04], [0.09, 8.43, 3.04], [7.59, 6.52, 8.83], [4.19, 0.05, 2.07], [7.32, 5.59, 2.67]], "Ge": [[6.08, 3.48, 10.03], [0.14, 7.94, 6.5], [11.04, 14.01, 4.21], [6.15, 8.26, 5.37], [11.43, 5.4, 2.67], [13.43, 11.43, 8.22], [8.7, 10.44, 3.94], [6.46, 12.58, 13.81], [5.82, 13.74, 11.6], [6.72, 2.73, 7.49], [8.37, 9.18, 11.54], [5.55, 13.64, 5.32], [3.78, 12.57, 10.3], [13.57, 5.62, 9.27], [3.74, 2.92, 12.42], [4.52, 8.41, 12.11], [12.04, 10.15, 0.65], [4.42, 11.16, 0.04], [12.55, 11.19, 5.15], [10.47, 9.52, 2.49], [2.84, 4.12, 7.44], [2.68, 6.04, 0.72], [10.19, 7.31, 1.45], [8.95, 10.08, 7.63], [5.09, 10.57, 5.22], [2.54, 11.64, 12.47], [8.08, 13.5, 10.54], [1.24, 12.43, 0.73], [11.17, 11.74, 7.13]], "Se": [[0.65, 10.58, 6.21], [4.78, 4.9, 13.74], [8.39, 11.15, 0.14], [10.19, 3.66, 10.63], [12.02, 8.86, 4.31], [0.68, 4.51, 5.91], [5.48, 6.7, 3.74], [13.65, 2.24, 2.7], [11.19, 2.36, 6.75], [2.98, 4.32, 2.63], [0.2, 3.35, 9.29], [11.24, 8.24, 13.46], [4.91, 0.34, 7.59], [9.36, 11.37, 10.51], [12.99, 1.84, 12.84], [7.23, 5.49, 11.03], [0.7, 0.56, 6.59], [6.5, 10.57, 3.18], [8.64, 8.48, 5.52], [7.53, 1.45, 5.06], [11.04, 4.34, 0.37], [12.27, 12.02, 13.26], [9.36, 0.53, 12.4], [1.86, 7.74, 4.58], [5.08, 8.87, 0.32], [1.31, 4.26, 13.49], [13.89, 6.34, 1.92], [6.28, 2.13, 12.14], [8.51, 0.45, 8.46], [5.05, 4.22, 6.12], [8.39, 4.86, 7.32], [12.71, 12.49, 3.18], [0.38, 9.84, 1.13], [2.79, 0.96, 0.34], [2.24, 0.6, 10.07], [3.74, 1.11, 4.2], [2.22, 9.16, 12.05], [3.0, 10.45, 8.39], [9.13, 12.49, 4.99], [9.25, 8.12, 9.38], [13.26, 9.73, 9.84], [1.53, 6.98, 8.52], [3.77, 4.51, 10.2], [10.04, 0.9, 1.93], [11.8, 6.07, 7.8], [8.0, 6.81, 0.75], [6.5, 11.16, 7.25], [6.5, 14.0, 1.67], [12.18, 13.93, 9.86], [5.53, 7.32, 7.79], [5.92, 10.0, 10.89], [13.04, 6.31, 11.46], [3.31, 11.76, 2.15], [9.19, 4.63, 3.9], [6.4, 3.34, 2.08]]}}, "density": {"method": "The volume that VASP's r²SCAN+rVV10 gave after the learned potential's quench.", "known_error": "It was about 4% under the measured density in 32 chalcogenide glasses and films.", "g_per_cm3": 4.73}, "thermal_conductivity": {"method": "Calculated by the harmonic theory of Allen and Feldman, in r²SCAN+rVV10 without spin, by our plane-wave PAW DFT code. That relaxed the cell's atoms again at its volume, to 0.003 eV/Å, and found its force constants by perturbation theory, at 420 eV and Γ. They were interpolated to 4×4×4 wavevectors, with the long-ranged forces of the Born charges. A mode's diffusivity sums its couplings to the others by the heat flux, and we gave that sum's delta function a Gaussian's standard deviation of 0.44 meV, which is four spacings of the lower half of the modes. The modes have Bose–Einstein statistics, and the structure is frozen at every temperature. Anharmonicity, the long free paths of sound waves, any electrons' heat and a film's interfaces are left out.", "known_error": "It usually reads low, and it failed its check on changes. For about 35 chalcogenide glasses and films at room temperature, it gave a median of about 0.75 of the measured value, and 0.6 to 1.15 for eight in ten. Most bulk selenides read about 0.7, as did Ge₂Sb₂Te₅, the best-measured film, while one laboratory's films and two Te-rich glasses mostly read high. It followed the changes among bulk Ge–Ga–Se glasses, but among like tellurides it did worse than assuming none. Other temperatures are unchecked, and many such glasses soften or crystallise below 600 K.", "at_300_k_w_per_m_k": 0.224, "along_x_y_and_z_at_300_k_w_per_m_k": [0.21, 0.249, 0.211], "by_temperature_w_per_m_k": {"100 K": 0.192, "150 K": 0.21, "200 K": 0.217, "250 K": 0.221, "300 K": 0.224, "400 K": 0.226, "500 K": 0.227, "600 K": 0.227}}, "dielectric_response": {"method": "Perturbation theory in r²SCAN+rVV10 by our DFT code, on one shifted k-point, with the ions' part from the harmonic modes at Γ. One soft mode can dominate that part in a cell.", "known_error": "These weren't checked against measurements, and defect levels in a quenched cell's gap can inflate them. In 99 chalcogenide cells the electronic constant was a median 6% above that of a method in VASP, and the static one 9%.", "electronic_dielectric_constant": 9.09, "static_dielectric_constant": 17.7, "mean_born_charges_e": {"Ga": 2.53, "Ge": 1.93, "Se": -1.94}}, "run_times": ["r²SCAN+rVV10 relaxation, perturbation theory with a field and Allen–Feldman sums in our DFT code (104 atoms): 3,963 s on 16 vCPUs (AMD EPYC)."]}